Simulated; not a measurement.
{"formula": "YbOBr", "space_group": "P4/nmm", "property": "phonon spectrum", "method": {"name": "harmonic phonons by finite displacements in r²SCAN+rVV10", "program": "The DFT code for the forces and phonopy 4.13 for the interpolation, with our own scripts for the force constants and sums", "known_error": "In our tests of r²SCAN on magnetic insulators, mostly with a U, the highest optical frequency at Γ, without any longitudinal shift, was typically 1% from the measured one and at worst 35% (17 crystals), and the entropy, which lacks the spins' part, up to 22% too low (4)."}, "notes": ["The force constants are from frozen waves at 6 distinct wavevectors, on a superlattice that is at least 7 Å across.", "The band gap in r²SCAN+rVV10 is too small for Born charges, so the LO–TO splitting is left out near Γ, and the top of each band of modes may be too low. So may the highest frequency, and any gap between the bands may be too wide or not be real.", "The sums over the modes are given whether or not the crystal survives to each temperature, and leave out anharmonicity, thermal expansion and the spins' part.", "An instability between the calculated wavevectors could be missed, as could a weak one to a uniform strain.", "The Debye temperature is that of a Debye spectrum with the same mean frequency, and can lie far from the usual one, which rests on the sound waves.", "The dispersion's lines are in the reciprocal axes of the conventional cell, and run from Γ up to the wave that doubles the primitive cell. A point with * is interpolated, which is least sure for the lowest branches, and can make a real mode imaginary. On a superlattice under 10 Å across, a low mode with * can be off by half or more, as one was in our test of HfVGe. Without the LO–TO splitting, its longitudinal modes may be too low at ζ = 0, and any interpolated point is less sure.", "The values leave out spin–orbit coupling.", "The remaining notes are on the crystal's structure and ground state.", "r²SCAN binds trivalent Yb too weakly, by about 0.6 eV for each Yb atom beyond its usual error, and divalent YbCl₂ by 0.4, in our tests against measurement. It also puts Yb's filled 4f levels too high, which narrows the gap of a compound of divalent Yb or closes it.", "The ground state's two gaps alone don't show whether spin–orbit coupling has inverted the bands.", "Beside the open 4f shell of trivalent Ce, Eu or Yb, the gap in r²SCAN+rVV10 usually opens at the 4f levels, and was 4 to 8 times too narrow in our tests on five oxides.", "r²SCAN+rVV10 can choose the wrong magnetic order, or give one to a crystal that really has none."], "caution": "Some of these results are doubtful; see the notes after them.", "values": {"has_imaginary_modes": null, "highest_frequency_cm-1": 615, "optical_frequencies_at_gamma_cm-1": [66, 66, 74, 74, 110, 110, 127, 130, 183, 380, 380, 398, 507, 553, 553], "frequencies_at_zone_boundary_cm-1": {"Z": [20, 20, 27, 59, 59, 78, 78, 110, 110, 113, 153, 176, 380, 380, 398, 543, 553, 553], "X": [56, 56, 91, 91, 96, 96, 116, 116, 124, 124, 182, 182, 415, 415, 475, 475, 523, 523], "R": [56, 56, 87, 87, 96, 96, 111, 111, 128, 128, 184, 184, 414, 414, 475, 475, 523, 523], "M": [97, 97, 115, 115, 119, 119, 120, 120, 126, 126, 183, 183, 349, 349, 381, 381, 615, 615], "A": [103, 103, 110, 110, 117, 117, 123, 123, 125, 125, 183, 183, 349, 349, 381, 381, 615, 615]}, "dispersion_cm-1": {"(ζ, 0, 0)": {"ζ = 0": [0, 0, 0, 66, 66, 74, 74, 110, 110, 127, 130, 183, 380, 380, 398, 507, 553, 553], "ζ = 1/8*": [11, 27, 52, 67, 72, 76, 83, 110, 120, 128, 135, 179, 388, 391, 402, 498, 548, 554], "ζ = 1/4*": [39, 44, 68, 74, 90, 91, 99, 107, 121, 134, 159, 170, 392, 410, 440, 474, 532, 553], "ζ = 3/8*": [51, 62, 68, 86, 97, 103, 110, 112, 122, 132, 173, 178, 398, 441, 443, 486, 507, 545], "ζ = 1/2": [56, 56, 91, 91, 96, 96, 116, 116, 124, 124, 182, 182, 415, 415, 475, 475, 523, 523]}, "(ζ, ζ, 0)": {"ζ = 0": [0, 0, 0, 66, 66, 74, 74, 110, 110, 127, 130, 183, 380, 380, 398, 507, 553, 553], "ζ = 1/8*": [14, 46, 62, 72, 80, 82, 82, 115, 128, 130, 134, 175, 377, 398, 425, 489, 531, 565], "ζ = 1/4*": [48, 80, 86, 93, 93, 99, 105, 116, 139, 142, 158, 166, 368, 395, 446, 468, 516, 590], "ζ = 3/8*": [79, 91, 108, 110, 111, 114, 114, 118, 131, 137, 178, 178, 356, 386, 389, 401, 589, 609], "ζ = 1/2": [97, 97, 115, 115, 119, 119, 120, 120, 126, 126, 183, 183, 349, 349, 381, 381, 615, 615]}, "(0, 0, ζ)": {"ζ = 0": [0, 0, 0, 66, 66, 74, 74, 110, 110, 127, 130, 183, 380, 380, 398, 507, 553, 553], "ζ = 1/8*": [7, 7, 10, 65, 65, 75, 75, 110, 110, 122, 136, 182, 380, 380, 398, 512, 553, 553], "ζ = 1/4*": [14, 14, 19, 62, 62, 76, 76, 110, 110, 117, 144, 179, 380, 380, 398, 526, 553, 553], "ζ = 3/8*": [18, 18, 25, 60, 60, 77, 77, 110, 110, 114, 151, 177, 381, 381, 398, 538, 553, 553], "ζ = 1/2": [20, 20, 27, 59, 59, 78, 78, 110, 110, 113, 153, 176, 380, 380, 398, 543, 553, 553]}}, "density_of_states": {"bin_width_cm-1": 40, "percent_of_modes": [2, 12, 28, 14, 10, 0, 0, 0, 1, 9, 6, 4, 4, 4, 4, 1]}, "mean_frequency_cm-1": 228, "mean_frequency_by_element_cm-1": {"Yb": 127, "O": 456, "Br": 100}, "debye_temperature_of_the_mean_frequency_K": 437, "widest_gap_cm-1": 165, "branch_groups": [{"branches": 12, "range_cm-1": [0, 184], "kinetic_energy_percent": {"Br": 50, "Yb": 49}}, {"branches": 6, "range_cm-1": [349, 615], "kinetic_energy_percent": {"O": 98}}], "zero_point_energy_meV_per_atom": 42.3, "vibrational_free_energy_meV_per_atom": {"50 K": 42, "100 K": 37, "200 K": 18, "298 K": -11, "600 K": -139, "1000 K": -366}, "vibrational_entropy_J_per_K_mol_atoms": {"50 K": 4.5, "100 K": 12.2, "200 K": 23.8, "298 K": 32.0, "600 K": 48.2, "1000 K": 60.6}, "isochoric_heat_capacity_J_per_K_mol_atoms": {"50 K": 8.1, "100 K": 14.0, "200 K": 19.3, "298 K": 21.8, "600 K": 24.0, "1000 K": 24.6}, "isochoric_specific_heat_at_298_K_J_per_g_K": 0.243, "mean_on_site_force_constant_N_per_m": {"Yb": 206, "O": 204, "Br": 52}, "rms_displacement_along_one_axis_at_298_K_Å": null, "rms_displacement_along_one_axis_at_0_K_Å": null, "rms_displacement_by_axis_at_298_K_Å": null}, "structure": {"origin_choice": 2, "cell": {"a": 3.746, "c": 8.318}, "sites": [["Yb", "2c", 0.25, 0.25, 0.1362], ["O", "2a", 0.75, 0.25, 0], ["Br", "2c", 0.25, 0.25, 0.6687]], "relaxed_in": "r²SCAN+rVV10", "starting_structure": "a measured one from the Crystallography Open Database"}, "ground_state": {"method": "r²SCAN+rVV10", "program": "dft", "energy_above_hull_meV_per_atom": 5, "magnetic_order": "ferromagnetic", "kind_of_order_is_decided_in_this_method": false}, "notes_on_the_results": {"notes": ["With so small a gap the electrons are smeared by 0.15 eV, as a metal's are, which can put some of them across it.", "The mode of 20 cm⁻¹ at Z is within the calculation's noise of zero, and so might be imaginary.", "The zone's boundary is listed only where a wave doubles the cell. The softest mode there has 77% of its kinetic energy on Yb and 16% on Br, and moves the atoms mostly perpendicular to c.", "A mode at Γ or on the zone's boundary is too soft, beside the calculation's noise, to be sure of its frequency or that it's real, so the displacements are unsettled and may be far off, and the sums at 50 to 200 K are less sure than the rest.", "The forces are those of its calculated ferromagnetic order at 0 K.", "The remaining notes are on the crystal's structure and ground state.", "The crystal lies 5 meV per atom above another structure of this formula, one built by analogy with a form of YbOCl, in space group R-3m.", "The magnetic order is undecided, since the lowest states are too close to rank with confidence."]}, "run_times": {"this_property": ["r²SCAN+rVV10 single point (6 atoms, 800 k-points, spin-polarised): 96 s on 4 vCPUs (AMD EPYC).", "r²SCAN+rVV10 single point, 22 runs (spin-polarised): from 48 s (6 atoms, 2,048 k-points) to 18 min (12 atoms, 1,024 k-points) on 16 vCPUs (AMD EPYC), summing to 3.7 h.", "r²SCAN+rVV10 single point (12 atoms, 1,024 k-points, spin-polarised): 54 min on 32 vCPUs (Intel Xeon).", "r²SCAN+rVV10 single point, with its SCF unconverged, 5 runs (12 atoms, spin-polarised): from 14 min (400 k-points) to 63 min (1,024 k-points) on 16 vCPUs (AMD EPYC), summing to 2.3 h.", "phonopy, phonon spectrum and thermal properties from given force constants (6 atoms): 2 s on 4 vCPUs (AMD EPYC).", "phonopy, phonon density of states from given force constants (6 atoms): 2 s on 4 vCPUs (AMD EPYC).", "phonopy, phonon dispersion from given force constants (6 atoms): 2 s on 4 vCPUs (AMD EPYC).", "Together these used 124 vCPU-hours."]}}